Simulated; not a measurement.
{"formula": "Ca3Mg7Cu4", "space_group": "C2/m", "property": "orbital make-up of the electronic states", "method": {"name": "r²SCAN, with Löwdin's projections of the states", "program": "our DFT code", "known_error": "In our tests on 61 crystals, our DFT code and VASP agreed within 0.05 eV on a centre and 1 point on a share nine times in ten, but another choice of orbitals often changes a share by 10 to 60% of itself, and typically moves a centre by 0.1 eV, or by 0.3 for an early metal's d and 0.7 for a metal's p."}, "notes": ["Our DFT code projects the states on free atoms' orbitals, made orthogonal by Löwdin's method, and our own script averages over energy, so counts and shares are approximate.", "A shell's centre is the mean energy of the middle 80% of its filled states, over all its element's atoms, and its marks are the means around their 10% and 90% points. Its count includes its share of the bonds, so a formally empty shell has one too.", "Energies are from the Fermi level, and states are counted down to −12 eV. A shell may have gaps between its marks, so its centre is a mean and needn't be a level. Weight in a distant band can pull a mark far out, and the centre too.", "Densities of states are of both spins, and are converged to about 5%, except beside narrow peaks and in dips. Those at the Fermi level are averaged over about 0.1 eV, so beside a steep edge they take in its tail.", "The empty d shell of Ca is projected on for the shares, and not for the counts.", "The d shell of Ca is wide enough to take in part of the neighbours' states, so its weight at the Fermi level can be too high."], "caution": "Some of these results are doubtful; see the notes after them.", "values": {"filled_shells": {"Cu 3d": {"electrons_per_atom": 9.9, "centre_eV": -3.02, "lower_mark_eV": -3.3, "upper_mark_eV": -2.8}}, "states_at_the_fermi_level_per_eV_per_atom": 0.48, "mean_states_per_eV_per_atom_in_ranges_from_the_fermi_level": {"−1.5 to 0 eV": 0.4, "−0.3 to 0 eV": 0.48, "0 to 0.3 eV": 0.47, "0 to 1.5 eV": 0.52}, "shares_at_the_fermi_level_percent": {"Ca 3d": 28, "Cu 3d": 3, "the rest": 69}, "states_at_the_fermi_level_per_eV_per_atom_of_its_element": {"Ca 3d": 0.61, "Cu 3d": 0.052}}, "structure": {"cell": {"a": 16.503, "b": 4.314, "c": 10.371, "beta": 123.98}, "sites": [["Ca", "2a", 0, 0, 0], ["Ca", "4i", 0.3087, 0, 0.2957], ["Mg", "2c", 0, 0, 0.5], ["Mg", "4i", 0.1676, 0, 0.4273], ["Mg", "4i", 0.3174, 0, 0.9813], ["Mg", "4i", 0.4895, 0, 0.7121], ["Cu", "4i", 0.1124, 0, 0.8221], ["Cu", "4i", 0.334, 0, 0.732]], "relaxed_in": "r²SCAN", "starting_structure": "a calculated one from the Alexandria database"}, "ground_state": {"method": "r²SCAN", "program": "our DFT code", "energy_above_hull_meV_per_atom": 57, "magnetic_order": "none"}, "notes_on_the_results": {"notes": ["Within 1.5 eV of the Fermi level the density of states, per eV and atom and averaged over about 0.1 eV, is highest (0.58) at +0.55 eV. Within 1.5 eV of the Fermi level it is lowest (0.33) at −1.35 eV.", "The rest of the states lies in shells that aren't named, such as most elements' outer s, or in no orbital, as between the atoms. At the Fermi level it is so large that the named shells are a poor description. Most metals' empty p shells aren't projected on, so their neighbours' counts and shares take in part of that weight."]}, "run_times": {"this_property": ["Our DFT code, r²SCAN single point with density of states, 2 runs (14 atoms, 9×9×9 k-mesh, 17×17×17 k-mesh for the density of states): 2.9 to 3.3 min each on 16 vCPUs (AMD EPYC).", "Of these, the runs added for the analysis of the shells (methods run: r²SCAN) used 53 vCPU-minutes.", "Of these, the runs added for the analysis of the Fermi level (methods run: r²SCAN) used 46 vCPU-minutes.", "A calculation may also rest on runs that weren't added for it."]}}